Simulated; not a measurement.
{"formula": "BaS", "space_group": "Fm-3m", "property": "the gap in a hybrid made for molecules, with unscreened exchange at long range", "method": {"name": "a long-range corrected hybrid, starting from the crystal as relaxed in r²SCAN+rVV10", "program": "dft", "settings": {"hybrid": "LC-wPBE"}, "run_in": "LC-ωPBE", "as_run": ["The DFT code calculated the crystal as relaxed in r²SCAN+rVV10, with no atom moved, in LC-ωPBE, which has no exact exchange at short range and 100% at long range, on PBE."], "in_general": "CAM-B3LYP (Yanai et al., 2004) and LC-ωPBE (Vydrov and Scuseria, 2006) lack a crystal's screening. Spin–orbit coupling and zero-point motion are left out. Allowing for those, in our tests CAM-B3LYP's gaps were 1 to 3 eV too wide in semiconductors and main-group oxides, and LC-ωPBE's 4 to 5, reaching 5 and 7 with partly filled d shells. CAM-B3LYP was within about 1 eV in alkali halides and alkaline-earth fluorides. The DFT code gives the levels and the moments. Our own scripts find the band edges, taking levels between the k-mesh's points from a like hybrid of shorter range."}, "notes": ["The DFT code calculated the crystal as relaxed in r²SCAN+rVV10, with no atom moved, in LC-ωPBE, which has no exact exchange at short range and 100% at long range, on PBE."], "values": {"band_gap_by_LC-ωPBE_in_eV": 7.93}, "structure": {"cell": {"a": 6.392}, "sites": [["Ba", "4a", 0, 0, 0], ["S", "4b", 0.5, 0.5, 0.5]], "relaxed_in": "r²SCAN+rVV10", "starting_structure": "a measured one from the Crystallography Open Database"}, "notes_on_the_results": {"notes": ["Band gap (LC-ωPBE): 7.93 eV, indirect, from Γ to X. The least direct gap is 8.14 eV, at X. r²SCAN+rVV10's own gap is 2.50 eV, and its least direct gap is 2.61 eV."]}, "run_times": {"this_calculation": ["LC-ωPBE single point (2 atoms, 5×5×5 k-mesh): 4 s on 16 vCPUs (Intel Xeon).", "The DFT code, double-range-separated hybrid single point with band energies (2 atoms, 5×5×5 k-mesh, bands at 3 k-points): 6 s on 16 vCPUs (AMD EPYC).", "Together these used 2.7 vCPU-minutes."]}}